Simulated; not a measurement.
{"formula": "Rb2WS4", "space_group": "Pnma", "property": "Bader charges", "method": {"name": "r²SCAN+rVV10, with Bader's analysis of the density", "program": "our DFT code", "known_error": "In our tests on over 100 crystals, our DFT code's and VASP's mean charges of an element differed by 0.01 e in the median, and by about 0.3 e at most, in perchlorates, where our DFT code's match a calculation with all the electrons."}, "notes": ["Sites are numbered by element in the order of the structure's list, and are given only where an element's atoms differ by 0.05 e or more.", "A Bader charge is not an oxidation state: in a salt it's usually smaller, and in an alloy it also counts how the atoms share the space.", "Our own script averages the atoms' charges, and gives any maximum of the density on a bond between two like atoms of a non-metal or metalloid to those atoms.", "The values leave out spin–orbit coupling.", "The remaining notes are on the crystal's structure and ground state.", "The gap in r²SCAN+rVV10 is typically 20 to 30% too narrow, by our tests."], "structure": {"cell": {"a": 9.624, "b": 6.993, "c": 12.384}, "sites": [["Rb", "4c", 0.0412, 0.25, 0.1664], ["Rb", "4c", 0.3404, 0.25, 0.8908], ["W", "4c", 0.2517, 0.25, 0.5727], ["S", "4c", 0.213, 0.25, 0.3984], ["S", "4c", 0.4764, 0.25, 0.6075], ["S", "8d", 0.1549, 0.503, 0.6438]], "relaxed_in": "r²SCAN+rVV10", "starting_structure": "a measured one from the Crystallography Open Database"}, "values": {"mean_charges_e": {"Rb": 0.84, "W": 1.82, "S": -0.87}, "charges_of_unlike_sites_e": {"S1": -0.88, "S2": -0.91, "S3": -0.85}, "mean_basin_volumes_Å3": {"Rb": 27.6, "W": 15.2, "S": 34.5}}, "ground_state": {"method": "r²SCAN+rVV10", "program": "our DFT code", "energy_above_hull_meV_per_atom": 0, "magnetic_order": "none"}, "run_times": {"this_property": ["Our DFT code, r²SCAN+rVV10 single point with Bader charges (28 atoms, 48 k-points): 21 s on 16 vCPUs (AMD EPYC)."]}}